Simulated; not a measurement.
{"formula": "La2Pt2Zn3", "space_group": "C2/m", "property": "plasma frequency and Fermi velocity", "method": {"name": "r²SCAN", "program": "The DFT code and BoltzTraP2 26.3.1", "known_error": "In our tests on 28 metals, its plasma frequencies missed the measured ones by 13% in the median and were mostly too high, most of all in the magnets Fe and FeSn, at 1.7 and 2.6 times the measured."}, "notes": ["BoltzTraP2 interpolated the bands from 1016 irreducible k-points. The sums over the Fermi surface are at 300 K, without spin–orbit coupling. The plasma frequency is Drude's, unscreened. All electrons are taken to have one mean free path λ, which isn't calculated. Correlations that make electrons heavier are left out."], "values": {"plasma_frequency_eV": 3.76, "rms_fermi_velocity_1e5_m_per_s": 5.1, "resistivity_times_mean_free_path_1e-16_ohm_m2": 19.0, "lowest_plasma_frequency_eV": 2.66, "highest_plasma_frequency_eV": 4.29, "resistivity_times_mean_free_path_along_best_axis_1e-16_ohm_m2": 15.4, "resistivity_times_mean_free_path_along_worst_axis_1e-16_ohm_m2": 32.3}, "structure": {"cell": {"a": 10.38, "b": 4.213, "c": 7.319, "beta": 114.61}, "sites": [["La", "4i", 0.359, 0, 0.2406], ["Pt", "4i", 0.3614, 0, 0.8003], ["Zn", "2a", 0, 0, 0], ["Zn", "4i", 0.1393, 0, 0.434]], "relaxed_in": "r²SCAN", "starting_structure": "a calculated one from the Alexandria database"}, "ground_state": {"method": "r²SCAN", "program": "dft", "energy_above_hull_meV_per_atom": 45, "magnetic_order": "none"}, "notes_on_the_results": {"notes": ["The plasma frequency is 4.29 eV along b, 4.12 at 17° from [10−1] and 2.66 at 4° from [101], with a root mean square of 3.76. On their own k-mesh, these sums have 0.43 states per eV and atom at the Fermi level.", "The resistivity times λ is 15.4 × 10⁻¹⁶ Ω m² along b, 16.1 at 18° from [10−1] and 32.3 at 4° from [101], with a harmonic mean of 19.0."]}, "run_times": {"this_property": ["r²SCAN single point with band energies, 5 runs (7 atoms, 384 k-points): from 11 s (bands at 144 k-points) to 22 s (bands at 1,016 k-points) on 16 vCPUs (AMD EPYC), summing to 72 s.", "BoltzTraP2, band interpolation and Boltzmann transport, 3 runs (7 atoms): from 4 s (4 bands, 144 irreducible k-points) to 6 s (5 bands, 1,016 irreducible k-points) on 4 vCPUs (Intel Xeon), summing to 15 s.", "Together these used 20 vCPU-minutes."]}}